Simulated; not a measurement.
{"material": "amorphous GeO₂", "defect": "electrons trapped by the film itself, singly and as a closed-shell pair", "method": "These results are calculated by density functional theory, in the hybrid HSE06 unless a key names another functional. The film is modelled by 6 periodic cells, with no surface, which were chosen from 11 for a low energy and a wide gap. First the learned potential PET-MAD-S 1.6 quenched them from the melt at about 60 K/ps, with springs to keep hot anions from pairing. r²SCAN then aged each by keeping whichever of over 100 local disturbances lowered it, and r²SCAN+rVV10 relaxed it to zero stress. Plain r²SCAN then relaxed its atoms once more. Each site is one cell, with the deepest trap that was found in it at each charge. A pair can lie elsewhere than a single carrier, or switch several bonds, so U needn't be one trap's. Our plane-wave PAW DFT code relaxed each charge at fixed volume and spin, first in r²SCAN (500 eV) from distorted starts and from the neighbouring charges' structures, and then in HSE06 (450 eV) from the best of those, at the k-point (¼, ¼, ¼), with Γ too for the band edges. Spin–orbit coupling and zero-point motion are left out. Charged cells have Kumagai and Oba's correction, and vertical levels that of Gake et al., both in our own code, with the film's dielectric constants from perturbation theory in r²SCAN, at Γ in one to three of its cells.", "known_error": "In our tests, mostly on vacancies, H and main-group guests in oxides and nitrides, a site's thermodynamic level in HSE06 moved by 0.05 eV in VASP at the same structures (root mean square), by 0.2 in a cell four times as large, and by 0.2 with 60% more starts, which moved a mean of six sites by 0.1. Most hardly moved, and a few by 1 eV or more. Those starts moved HSE06's vertical levels by 0.4 eV, and formation energies in both HSE06 and r²SCAN by 0.2, apart from two sites in Si₃N₄. Where we compared them, HSE06's gaps of such cells lay from about 1.5 eV under measured ones (SiO₂ and AlN) to about 1 over (Nb₂O₅), so whether a level near an edge is in a real film's gap isn't settled.", "check_against_measurements": "In HSE06, eleven vertical levels in amorphous oxides were 0.9 eV from measured absorption, photoemission and detrapping energies (root mean square), which misses our bar of 0.6, though an absorption also has the attraction that these leave out. The error in a change was 1.2 eV, against 2.1 for predicting none. HSE06's thermodynamic levels in two silicate glasses failed against redox potentials in melts: under 80% of pairs were in order, and changes were worse than predicting none. A melt compensates each charge and these cells don't, and the errors follow the defect's charge, by about 1 eV for each unit.", "definitions": "A level is the Fermi level at which two relaxed charges are equal in energy, whatever barrier lies between them. A vertical level keeps the atoms of its first charge, and has no attraction between electron and hole. Each method's edges are its own highest filled and lowest empty levels of the same cell with nothing added. They can be tail states, and they and the film's own traps can lie on the miscoordinated atoms that a fast quench leaves. U is the level at which a charge gains an electron less that at which it loses one. A carrier counts as spread if under about half of it lies in a sphere of 15 atoms' volume. So small a cell can't hold a shallow, hydrogen-like state. A state with no unpaired electron is spin-restricted. Each method has its own state of each charge, which is the lowest that it found, except that one with a spread carrier has to be 0.7 eV lower to count. Charges that weren't tried can be lower, as the film itself can trap further carriers. A bond is any contact within 0.45 Å of the covalent radii's sum that no third atom bridges at over 80°. An atom's spin or share is that in its Voronoi cell.", "charges_tried": ["0", "−1", "−2"], "site": "3 of 6", "the_host_cells_atoms_by_number_of_bonds_in_r2scan": {"Ge": {"4": 36}, "O": {"2": 72}}, "structure_before_relaxing_made_from_the_r2scan_host": {"lattice_angstrom": [[11.871, 0.337, -0.143], [0.337, 11.503, -0.163], [-0.143, -0.163, 11.832]], "positions_angstrom": {"Ge1": [6.49, 5.72, 2.57], "Ge2": [10.63, 5.95, 10.09], "Ge3": [8.64, 4.11, 6.23], "Ge4": [8.66, 0.97, 2.35], "Ge5": [1.53, 6.76, 9.7], "Ge6": [4.38, 7.47, 6.93], "Ge7": [0.75, 2.35, 8.6], "Ge8": [7.07, 1.89, 9.2], "Ge9": [2.0, 2.02, 1.75], "Ge10": [11.28, 3.76, 1.53], "Ge11": [10.43, 9.79, 6.23], "Ge12": [10.94, 9.11, 3.03], "Ge13": [4.74, 0.14, 9.96], "Ge14": [5.95, 2.52, 6.36], "Ge15": [2.96, 2.74, 10.77], "Ge16": [10.2, 1.43, 7.1], "Ge17": [7.87, 9.61, 2.32], "Ge18": [10.35, 2.69, 4.35], "Ge19": [2.46, -0.08, 8.07], "Ge20": [8.98, 5.79, 0.71], "Ge21": [9.36, 3.16, 10.89], "Ge22": [9.09, 7.11, 7.65], "Ge23": [11.99, 11.28, 1.02], "Ge24": [6.32, 7.17, 9.45], "Ge25": [1.17, 9.81, 10.39], "Ge26": [5.7, 9.36, 11.66], "Ge27": [5.48, 4.32, 10.56], "Ge28": [6.53, 2.87, 1.51], "Ge29": [1.08, 4.96, 7.02], "Ge30": [4.41, 2.28, 3.77], "Ge31": [5.75, 7.99, 4.33], "Ge32": [1.73, 9.08, 6.42], "Ge33": [0.99, 6.77, 4.46], "Ge34": [3.48, 6.62, 2.73], "Ge35": [3.84, 4.47, 5.81], "Ge36": [3.2, 8.12, 0.17], "O37": [11.49, 7.48, 3.33], "O38": [11.06, 1.67, 5.58], "O39": [2.1, 1.61, 7.77], "O40": [6.76, 9.13, 3.55], "O41": [5.52, 8.43, 6.01], "O42": [2.46, 7.19, 1.43], "O43": [9.08, 2.77, 7.31], "O44": [4.82, 8.44, 0.72], "O45": [2.28, 10.72, 6.39], "O46": [10.09, 0.27, 1.73], "O47": [4.38, 3.99, 4.21], "O48": [9.88, 4.24, 5.01], "O49": [7.93, 7.46, 8.9], "O50": [0.08, 3.75, 7.76], "O51": [7.67, 6.58, 1.54], "O52": [3.05, 7.05, 10.5], "O53": [8.33, 4.36, -0.11], "O54": [6.54, 6.42, 4.16], "O55": [0.44, 5.8, 10.69], "O56": [4.79, 3.66, 7.03], "O57": [0.74, 8.33, 9.57], "O58": [7.11, 3.57, 5.57], "O59": [8.68, 1.9, 9.9], "O60": [10.59, 2.71, 0.29], "O61": [4.82, 10.84, 11.33], "O62": [4.43, 10.92, 8.32], "O63": [7.86, 1.84, 1.06], "O64": [2.23, 5.81, 3.68], "O65": [4.19, 7.98, 3.56], "O66": [1.06, 0.57, 1.58], "O67": [0.29, 6.03, 5.89], "O68": [5.19, 6.67, 8.23], "O69": [9.32, 8.48, 6.59], "O70": [6.66, 1.46, 7.54], "O71": [6.44, 0.49, 10.02], "O72": [2.78, 1.84, 3.31], "O73": [0.3, 9.51, 2.17], "O74": [10.33, 5.21, 1.71], "O75": [7.35, 9.62, 0.65], "O76": [1.84, 11.0, 9.33], "O77": [2.95, 8.32, 7.47], "O78": [11.46, 2.91, 3.05], "O79": [10.56, 6.72, 8.52], "O80": [6.13, 5.95, 10.69], "O81": [3.72, 4.3, 10.41], "O82": [9.85, 11.31, 6.92], "O83": [3.98, 1.7, 9.82], "O84": [1.92, 5.91, 8.23], "O85": [11.67, 10.81, 11.13], "O86": [1.7, 8.34, 4.85], "O87": [10.59, 10.02, 4.5], "O88": [3.21, 2.17, 0.51], "O89": [3.9, 6.21, 5.83], "O90": [6.46, 3.53, 9.34], "O91": [1.13, 3.53, 1.41], "O92": [9.57, 6.65, 11.31], "O93": [7.99, 11.25, 2.85], "O94": [11.98, 9.39, 6.93], "O95": [5.69, 3.48, 0.15], "O96": [11.3, 1.53, 8.46], "O97": [8.88, 1.99, 3.73], "O98": [5.07, 1.51, 5.2], "O99": [4.82, 5.72, 2.0], "O100": [5.89, 8.75, 10.04], "O101": [9.41, 8.8, 2.23], "O102": [2.19, 4.01, 6.08], "O103": [1.3, 2.78, 10.2], "O104": [5.44, 1.89, 2.43], "O105": [2.25, 9.48, 11.74], "O106": [10.28, 4.25, 9.87], "O107": [7.13, 4.12, 2.59], "O108": [8.41, 5.7, 6.88]}}, "gap_in_hse06_ev": 5.15, "gap_in_r2scan_ev": 3.84, "levels": [{"charges": "0/−1", "above_valence_edge_in_hse06_ev": 5.75, "below_conduction_edge_in_hse06_ev": -0.6, "above_valence_edge_in_r2scan_ev": 4.65, "notes_on_hse06": ["Here it lies above the conduction edge, so charge −1 is at best metastable."]}, {"charges": "−1/−2", "above_valence_edge_in_hse06_ev": 4.36, "below_conduction_edge_in_hse06_ev": 0.79, "above_valence_edge_in_r2scan_ev": 3.38}, {"charges": "0/−2", "above_valence_edge_in_hse06_ev": 5.05, "below_conduction_edge_in_hse06_ev": 0.1, "above_valence_edge_in_r2scan_ev": 4.02}], "vertical_levels": [{"from_charge": "−1", "to_charge": "0", "above_valence_edge_in_hse06_ev": 2.93, "below_conduction_edge_in_hse06_ev": 2.22}, {"from_charge": "−1", "to_charge": "−2", "above_valence_edge_in_hse06_ev": 6.17, "below_conduction_edge_in_hse06_ev": -1.02, "notes_on_hse06": ["Here it lies within the conduction band."]}, {"from_charge": "−2", "to_charge": "−1", "above_valence_edge_in_hse06_ev": 2.96, "below_conduction_edge_in_hse06_ev": 2.19}], "u_by_charge_in_hse06_ev": {"−1": -1.39}, "states_in_hse06": [{"charge": "0", "unpaired_electrons": 0, "lowest_of_the_charges_tried_at_fermi_levels": "below 5.05 eV", "unpaired_electrons_tried_in_either_method": [0], "starts": {"HSE06": 2, "r²SCAN": 4}, "largest_force_ev_per_angstrom": 0.009}, {"charge": "−1", "unpaired_electrons": 1, "carriers": "bound", "correction_included_in_hse06_ev": 0.26, "atoms_with_most_spin": [{"atom": "Ge16", "spin": 0.46, "bonds": "O at 1.78, O at 1.80, O at 1.81 Å"}, {"atom": "O43", "spin": 0.15, "bonds": "Ge at 1.75, Ge at 1.97 Å"}, {"atom": "O82", "spin": 0.1, "bonds": "Ge at 1.72, Ge at 1.80 Å"}], "other_minima": [{"uncorrected_energy_over_this_in_hse06_ev": 0.06, "unpaired_electrons": 1}], "unpaired_electrons_tried_in_either_method": [1], "starts": {"HSE06": 6, "r²SCAN": 15}, "largest_force_ev_per_angstrom": 0.047, "relaxed_positions_of_atoms_that_moved_over_0.15_angstrom": {"Ge3": [8.35, 4.11, 6.5], "Ge6": [4.51, 7.4, 6.94], "Ge8": [7.34, 2.09, 8.98], "Ge10": [11.19, 3.77, 1.85], "Ge11": [10.59, 9.5, 6.29], "Ge13": [4.9, 0.3, 9.84], "Ge14": [5.85, 2.39, 6.31], "Ge16": [9.96, 1.15, 7.39], "Ge18": [10.21, 2.66, 4.62], "Ge21": [9.4, 3.1, 11.11], "Ge32": [1.86, 8.97, 6.41], "O38": [10.73, 1.5, 5.79], "O43": [8.64, 3.03, 7.85], "O44": [4.82, 8.61, 0.69], "O48": [9.73, 4.13, 5.43], "O56": [4.69, 3.53, 6.99], "O59": [8.72, 1.88, 10.13], "O60": [10.48, 2.69, 0.66], "O61": [4.99, 10.98, 11.21], "O69": [9.42, 8.21, 6.55], "O71": [6.56, 0.72, 9.89], "O74": [10.26, 5.24, 1.89], "O77": [3.11, 8.29, 7.45], "O78": [11.41, 3.06, 3.43], "O79": [10.49, 6.48, 8.56], "O82": [10.14, 10.86, 7.25], "O86": [1.85, 8.27, 4.83], "O87": [10.69, 9.88, 4.58], "O88": [3.11, 2.29, 0.5], "O91": [1.01, 3.55, 1.59], "O94": [12.15, 8.97, 6.87], "O106": [10.48, 4.15, 10.2], "O108": [8.12, 5.77, 6.94]}}, {"charge": "−2", "unpaired_electrons": 0, "carriers": "bound", "lowest_of_the_charges_tried_at_fermi_levels": "above 5.05 eV", "correction_included_in_hse06_ev": 1.0, "trapped_pairs": [{"what": "a pair of electrons", "mainly_on": [{"atom": "Ge11", "share": 0.5, "bonds": "O at 1.90, O at 1.90, O at 1.91 Å"}, {"atom": "O69", "share": 0.13, "bonds": "Ge at 1.69, Ge at 1.91 Å"}, {"atom": "O94", "share": 0.12, "bonds": "Ge at 1.69, Ge at 1.90 Å"}]}], "other_minima": [{"uncorrected_energy_over_this_in_hse06_ev": 0.42, "unpaired_electrons": 0}], "unpaired_electrons_tried_in_either_method": [0], "starts": {"HSE06": 2, "r²SCAN": 49}, "largest_force_ev_per_angstrom": 0.019, "relaxed_positions_of_atoms_that_moved_over_0.15_angstrom": {"Ge3": [8.37, 4.3, 6.41], "Ge8": [7.36, 1.55, 9.06], "Ge10": [11.19, 3.82, 1.83], "Ge13": [4.88, 0.08, 9.89], "Ge14": [5.76, 2.4, 6.52], "Ge15": [3.11, 2.76, 10.74], "Ge16": [9.91, 1.95, 7.54], "Ge18": [10.07, 2.83, 4.54], "Ge21": [9.35, 3.05, 11.16], "Ge27": [5.72, 4.13, 10.42], "O37": [11.63, 7.47, 3.18], "O38": [10.53, 1.83, 5.88], "O40": [6.93, 9.04, 3.6], "O43": [9.23, 3.57, 7.74], "O48": [9.5, 4.38, 5.07], "O49": [7.93, 7.66, 8.88], "O56": [4.83, 3.8, 7.03], "O57": [0.61, 8.37, 9.63], "O58": [7.18, 3.17, 5.83], "O59": [8.77, 1.77, 10.24], "O60": [10.46, 2.69, 0.71], "O67": [0.29, 5.92, 5.75], "O69": [9.45, 8.22, 6.39], "O70": [6.03, 1.3, 7.79], "O71": [6.6, 0.25, 10.0], "O78": [11.36, 3.13, 3.42], "O79": [10.34, 6.41, 8.47], "O80": [6.33, 5.78, 10.52], "O81": [3.95, 4.21, 10.23], "O82": [8.88, 12.45, 7.68], "O84": [1.82, 6.04, 8.16], "O86": [1.84, 8.27, 4.84], "O87": [10.78, 9.96, 4.45], "O88": [3.18, 2.37, 0.56], "O90": [6.75, 3.26, 9.34], "O91": [1.01, 3.58, 1.58], "O94": [12.02, 9.16, 6.86], "O96": [11.28, 1.68, 8.58], "O97": [8.81, 2.08, 3.62], "O98": [4.87, 1.53, 5.26], "O103": [1.46, 2.83, 10.18], "O106": [10.45, 4.11, 10.28], "O108": [7.91, 5.88, 6.89]}}]}